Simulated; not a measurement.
{"formula": "Pd8SiBi2", "space_group": "C2/m", "property": "relaxed structure and formation energy", "method": {"name": "r²SCAN", "program": "dft", "known_error": "On alloys and other crystals with few anions or none in our tests, it missed measured formation enthalpies by 0.05 eV per atom and volumes by 1.5% on average. Its competing phases and elements may have used any of our builds. Put on one zero, their energies agreed within 0.13 meV per atom in nine of ten, but about one magnetic run in fifty ended in another state."}, "notes": ["The values with spin–orbit coupling rest on a further run, with no atom moved. All the others leave it out. In our tests on four compounds of Pb, formation energies lay 0.12 eV per atom below measured enthalpies on average without the coupling, and 0.03 below with it.", "The hull is built from a list of measured and predicted phases of these elements, in the same method. Most of those were relaxed by a learned potential and then loosely by DFT, which in a few left the potential's cell as it was.", "In our tests the cohesive energies of 22 transition metals missed by 0.4 eV per atom on average, and a compound carries its elements' errors in proportion.", "Without spin–orbit coupling, which lowers free atoms of Tl, Pb, Bi and Po, the cohesive energy is too high.", "The states at the Fermi level are averaged over about 0.1 eV.", "A label such as Pd1 counts that element's sites, in the structure's order.", "The formation energy is relative to fcc Pd (ferromagnetic in r²SCAN, unlike the real metal; the moments lower that metal by about 10 meV per Pd atom), diamond Si and rhombohedral Bi.", "Our list of phases has no other structure of this formula, so none was compared."], "structure": {"cell": {"a": 14.871, "b": 4.517, "c": 5.976, "beta": 112.26}, "sites": [["Pd", "4i", 0.1159, 0, 0.3913], ["Pd", "4i", 0.1371, 0, 0.9013], ["Pd", "4i", 0.3109, 0, 0.7859], ["Pd", "4i", 0.493, 0, 0.2217], ["Si", "2a", 0, 0, 0], ["Bi", "4i", 0.3219, 0, 0.3216]], "relaxed_in": "r²SCAN", "before_relaxation": {"source": "a calculated one from the Alexandria database", "space_group": "C2/m", "cell": {"a": 15.019, "b": 4.574, "c": 5.964, "beta": 111.55}, "sites": [["Pd", "4i", 0.1128, 0, 0.3949], ["Pd", "4i", 0.1374, 0, 0.9038], ["Pd", "4i", 0.3104, 0, 0.783], ["Pd", "4i", 0.4924, 0, 0.2232], ["Si", "2a", 0, 0, 0], ["Bi", "4i", 0.3203, 0, 0.3191]]}}, "values": {"formation_energy_eV_per_atom": -0.33, "energy_above_hull_meV_per_atom": 54, "cohesive_energy_eV_per_atom": 4.15, "band_gap_eV": 0.0, "states_at_fermi_level_per_eV_per_atom": 0.37, "unenhanced_sommerfeld_coefficient_mJ_per_K2_per_mol_of_atoms": 0.86, "density_g_per_cm3": 11.6, "volume_Å3_per_atom": 16.89, "magnetic_order": "none", "formation_energy_with_spin_orbit_eV_per_atom": -0.289, "band_gap_with_spin_orbit_eV": 0.0, "states_at_fermi_level_with_spin_orbit_per_eV_per_atom": 0.38, "dimensions_of_bonding": 3, "is_polar": false, "nearest_neighbours_Å": {"Pd–Si": 2.32, "Pd–Bi": 2.77}, "neighbours": {"Pd1": "1 Si at 2.32 Å, 3 Bi (2 at 2.77 and 1 at 3.24 Å) and 7 Pd at 2.84 to 3.06 Å", "Pd2": "1 Si at 2.33 Å, 3 Bi (2 at 2.80 and 1 at 2.94 Å) and 7 Pd at 2.85 to 3.06 Å", "Pd3": "4 Bi (1 at 2.84, 2 at 2.91 and 1 at 3.14 Å) and 8 Pd at 2.85 to 2.96 Å", "Pd4": "2 Si at 2.64 Å, 8 Pd at 2.74 to 3.25 Å and 2 Bi at 2.83 and 3.05 Å", "Si": "8 Pd (2 at 2.32, 2 at 2.33 and 4 at 2.64 Å) [distorted cube]", "Bi": "12 Pd at 2.77 to 3.24 Å [anticuboctahedron]"}, "lowest_mixture_of_other_formulas": [{"formula": "Pd5Bi2", "space_group": "C2/m", "share_of_atoms": 0.636, "formation_energy_eV_per_atom": -0.256, "structure_is_from": "the Materials Project"}, {"formula": "Pd3Si", "space_group": "Pnma", "share_of_atoms": 0.364, "formation_energy_eV_per_atom": -0.608, "structure_is_from": "the Materials Project"}], "energy_above_that_mixture_meV_per_atom": 54}, "notes_on_the_results": {"notes": ["DFT reaches this structure both by itself and after a learned potential has taken the relaxation's first steps. No distortion of lower symmetry was looked for, except any that an order of spins or orbitals brings, so the crystal may be unstable against one.", "No lower state came from starting with parallel spins."]}, "run_times": {"relaxation_and_ground_state": ["The learned potential PET-MAD, first guess at the structure, which DFT may not use (11 atoms): 12 s on 4 vCPUs (AMD EPYC).", "r²SCAN single point, 3 runs (11 atoms): from 18 s (48 k-points, spin-polarised) to 19 s (200 k-points, light settings) on 4 vCPUs, summing to 55 s.", "r²SCAN single point, 3 runs (11 atoms): from 7 s (200 k-points, spin-polarised, light settings) to 19 s (480 k-points) on 16 vCPUs (AMD EPYC), summing to 34 s.", "r²SCAN relaxation, 3 runs (11 atoms): from 10 s (72 k-points, 8 steps) to 21 s (243 k-points, 6 steps) on 16 vCPUs (AMD EPYC), summing to 50 s.", "r²SCAN single point with band energies (11 atoms, 243 k-points, bands at 338 k-points): 16 s on 16 vCPUs (AMD EPYC).", "r²SCAN single point with density of states (11 atoms, 135 k-points, 1,080-point k-mesh for the density of states): 13 s on 16 vCPUs (AMD EPYC).", "r²SCAN+SOC single point with density of states (11 atoms, 135 k-points, 1,080-point k-mesh for the density of states): 61 s on 16 vCPUs (AMD EPYC).", "Together these used 51 vCPU-minutes."]}}